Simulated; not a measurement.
{"formula": "RbOH·H2O", "space_group": "Cmc2_1", "property": "lattice thermal conductivity", "of": {"temperature_K": 300}, "method": {"name": "the phonons' Boltzmann equation with three-phonon, four-phonon and isotope scattering, and wave-like tunnelling between branches, on forces from r²SCAN", "program": "The DFT code, phono3py 4.13 and FourPhonon 1.3, with our own scripts for the force constants", "known_error": "In our tests near 300 K, some in PBEsol, crystals that were too anharmonic for this method or had imaginary modes came out at 0.3 to 4 times the measured value."}, "notes": ["The crystal is taken as perfectly ordered, and any mixing of its elements on one kind of site, as in a solid solution, would usually lower the conductivity, and greatly if their masses differ widely.", "An element's sites are numbered in the order in which the structure lists them.", "Wavevectors q are in the reciprocal axes of the conventional cell.", "The remaining notes are on the crystal's structure and ground state.", "The gap in r²SCAN is typically 20 to 30% too narrow, by our tests."], "caution": "Some of these results are doubtful; see the notes after them.", "values": {"conductivity_W_per_m_K": null}, "structure": {"cell": {"a": 4.225, "b": 10.909, "c": 5.973}, "sites": [["Rb", "4a", 0, 0.1526, 0], ["O", "4a", 0, 0.1592, 0.4905], ["O", "4a", 0, 0.4666, 0.1015], ["H", "4a", 0, 0.4892, 0.2582], ["H", "8b", 0.1914, 0.1088, 0.5355]], "relaxed_in": "r²SCAN", "starting_structure": "a calculated one from the Materials Project"}, "ground_state": {"method": "r²SCAN", "program": "dft", "energy_above_hull_meV_per_atom": 0, "magnetic_order": "none"}, "notes_on_the_results": {"notes": ["The conductivity isn't settled, since the calculation gives its phonons a mean width of 20.1% of their frequencies, counting none as over 100%, which is too wide for the method, whose limit is 8%. That width may be the method's error, since the crystal has stiff bonds, with phonons up to 3699 cm⁻¹, and where such bonds swing, as in a molecular ion, this method can overstate four-phonon scattering. Without four-phonon scattering, whose calculated rates are unsure once they are so high, the mean width would be 5.9%. The fitted force constants give no imaginary phonon.", "The solution itself came to 2.12 W/(m K), as a mean over directions. That and the figures below may be far off, and count as no values. In our tests, crystals that were too anharmonic mostly came out at 0.4 to 0.9 times their measured conductivities, but CuI at 4 times. The force constants were fitted to the forces in 118 randomly displaced supercells, with Born charges found by perturbation theory with r²SCAN.", "By direction, the solution came to 1.93 W/(m K) along a, 1.12 along b and 3.33 along c.", "The heat capacity is 1.97 MJ/(m³ K). In displacements as large as classical thermal motion's, the cubic forces are 26% of the harmonic ones. The strongest bonds set that figure, which says little of a loosely held atom. Over all the modes, most of which carry little heat, the phonons' widths are on average 20.1% of their frequencies, and would be 5.9% without four-phonon scattering. Four-phonon collisions make 42% of the scattering of those that carry the heat.", "Half of the heat is carried by phonons below 39 cm⁻¹, and nine tenths below 115, in a spectrum that reaches 3699 and whose widest gap runs from 1748 to 2623. Half is carried by free paths of over 5.3 nm, in modes that hold 1.4% of the heat capacity. Half is carried by phonons that are faster than 1.8 km/s, and half by those that live longer than 2.2 ps. These medians follow whichever modes still carry the heat, so more scattering can raise them. Those figures are of the mean over directions. In the worst one, half of the heat is carried by modes that hold 0.37% of the heat capacity, and the carriers' velocities have a median component that way of 1.5 km/s, and their lifetimes a median of 3.3 ps. In the best, those are 0.94%, 1.3 km/s and 2.1 ps.", "By frequency, in steps of 50 cm⁻¹ from zero, the shares of the heat are 66, 23, 3, 2, 0 and 2%, with 4% above 300. By branch, counted from the lowest at each wavevector, the first 6 carry 35, 28, 17, 2, 5 and 2%, and the other 30 together 11%.", "These are the 8 modes with the largest shares of the heat on this mesh of 770 wavevectors, each with its number of equivalent wavevectors, its frequency, speed and lifetime, and their joint share: branch 1 at q = (1/11, 1/5, 1/7), ×8, 20 cm⁻¹, 1.9 km/s, 13 ps, 3.5%; branch 2 at q = (1/11, 1/5, 0), ×4, 17 cm⁻¹, 2.0 km/s, 17 ps, 2.7%; branch 1 at q = (0, 0, 1/7), ×2, 10 cm⁻¹, 1.3 km/s, 56 ps, 2.6%; branch 2 at q = (0, 0, 1/7), ×2, 13 cm⁻¹, 1.6 km/s, 32 ps, 2.4%; branch 1 at q = (0, 1/5, 0), ×2, 10 cm⁻¹, 1.7 km/s, 43 ps, 2.3%; branch 3 at q = (1/11, 0, 0), ×2, 30 cm⁻¹, 3.8 km/s, 6.2 ps, 2.1%; branch 1 at q = (1/11, 0, 0), ×2, 12 cm⁻¹, 1.6 km/s, 29 ps, 1.8%; branch 1 at q = (0, 1/5, 1/7), ×4, 20 cm⁻¹, 2.4 km/s, 6.9 ps, 1.8%. The modes nearest Γ also stand for the longer waves that the mesh misses, so their shares, and those of the lowest frequencies, depend on the mesh. The four-phonon rates are sampled at random, so the lifetime and share of a mode that is scattered mostly that way can be far off.", "It would be 26% higher without four-phonon scattering, the same with one isotope of each element, and the same by relaxation times, which treat every collision as resisting the flow. Tunnelling between modes gives 72% of it, or 1.5 W/(m K), which is left out of the shares of the heat above. Our own correction for the longest sound waves, which phono3py's mesh samples poorly, gives 4% of the conductivity. In grains of 100 nm, whose walls scatter every phonon, it is 2.06 W/(m K), or 97% as much. That includes 1.5 W/(m K) of tunnelling, which was calculated again with the walls' scattering added to the modes' widths. Of the heat in those grains, tunnelling aside, half is carried below 41 cm⁻¹ and nine tenths below 130, and the lowest three branches carry 77%. With tunnelling, the conductivity within such a grain is 1.85 W/(m K) along a, 1.07 along b and 3.26 along c. Tunnelling isn't calculated again for the mean values without four-phonon scattering and with one isotope of each element, but is held at 1.5 W/(m K).", "By the fitted force constants, the lowest optical mode at Γ is 50 cm⁻¹, moving the atoms mostly along a, with 80% of its kinetic energy on Rb and 18% on O; and the lowest mode of the waves that double the cell, at q = (0, 0, 1/2), is 35 cm⁻¹, moving the atoms mostly along a, with 75% of its kinetic energy on Rb and 23% on O (12% on O1 and 11% on O2). Under 40 cm⁻¹ the fit can be off by tens of cm⁻¹, and can hide a weak instability. A mode can be low because its atoms are heavy, so these shares needn't show which atom is held most loosely.", "At 300 K its phonons are strongly damped. Heat then also shifts their frequencies, which is left out, and can change the value by a third or more. The widths and the four-phonon share may be too high, and the conductivity too low, since the crystal has stiff bonds, with phonons up to 3699 cm⁻¹, and where such bonds swing, as in a molecular ion, this method can overstate four-phonon scattering. Hydrogen's zero-point motion is large, and its effect on the force constants is left out. In our test, r²SCAN gave LiH 1.5 times its measured conductivity, and NaH 3 times a pressed pellet's.", "A separate calculation of its harmonic spectrum, by frozen waves, found no imaginary mode at its own wavevectors."]}, "run_times": {"this_property": ["Drawing of randomly displaced supercells: 2 s on 4 vCPUs (AMD EPYC).", "r²SCAN single point, 102 runs: from 6 s (36 atoms, 6 k-points) to 17 s (60 atoms, 6 k-points) on 4 vCPUs (AMD EPYC), summing to 20 min.", "r²SCAN single point, 20 runs: from 4 s (60 atoms, 2×2×2 k-mesh) to 10 s (48 atoms, 12 k-points) on 16 vCPUs, summing to 2.2 min.", "r²SCAN DFPT permittivity and Born charges with their ground state (12 atoms, 80 k-points, further k-points of its own for the field's response): 10 s on 16 vCPUs (AMD EPYC).", "phono3py and FourPhonon, phonon Boltzmann transport with three-phonon scattering and randomly sampled four-phonon processes, after a fit of force constants to given forces (12 atoms, 770 three-phonon q-points): 4.7 min on 16 vCPUs (AMD EPYC).", "Together these used 3.2 vCPU-hours."]}}